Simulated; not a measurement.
{"formula": "SbSeI", "space_group": "Pnma", "property": "the electronic and static permittivities, Born charges and optical vibrations at Γ", "method": {"name": "the dielectric response, starting from the crystal as relaxed in revPBE", "program": "our DFT code", "run_in": "revPBE", "as_run": ["Our DFT code calculated the response to a field and the vibrations at Γ by perturbation theory in revPBE, for the relaxed crystal."], "by_quantity": ["birefringence: revPBE, of the electrons alone, at long wavelengths; in size", "refractive index: revPBE, of the electrons alone, at long wavelengths"], "in_general": "Perturbation theory gives the electronic permittivity and, except in most magnets, the Born charges. Where it can't take the ground state's functional, another stands in. Harmonic vibrations give the ions' part. Against measurements, r²SCAN's electronic permittivity was typically 5% off (HSE06's 2%), at worst 31% high or 66% low, and the top frequency 3%. Across 120 crystals, r²SCAN's static permittivity was typically 4% off below 20, and 21% above. Our DFT code gives the electrons' response and force constants. A repeat uses VASP. Our own scripts take slopes where runs give only forces or Berry phases, impose symmetry and sum rules, find the modes, and apply Gonze and Lee's formulas."}, "notes": ["Our DFT code calculated the response to a field and the vibrations at Γ by perturbation theory in revPBE, for the relaxed crystal."], "caution": "Some of these results are doubtful; see the notes after them.", "structure": {"cell": {"a": 12.15, "b": 4.283, "c": 12.666}, "sites": [["Sb", "4c", 0.0522, 0.25, 0.1211], ["Se", "4c", 0.3685, 0.25, 0.4854], ["I", "4c", 0.0451, 0.25, 0.725]], "relaxed_in": "revPBE", "starting_structure": "a measured one from the Crystallography Open Database"}, "values": {"electronic_permittivity": 4.72, "static_permittivity": null, "refractive_index": 2.173, "birefringence": 1.288, "lowest_optical_vibration_at_Γ_in_cm⁻¹": -3, "highest_vibration_at_Γ_without_the_longitudinal_shift_in_cm⁻¹": 228, "highest_vibration_at_Γ_with_the_longitudinal_shift_in_cm⁻¹": 229}, "notes_on_the_results": {"notes": ["Electronic permittivity ε∞, with the ions held: 2.45 along a, 8.15 along b and 3.56 along c, with a mean of 4.72. Well below the gap and above the vibrations, the mean gives a refractive index of 2.173, and the birefringence is 1.288.", "Born charges in e, as means over directions: Sb +3.09 (principal values +0.62, +1.95 and +6.71), Se −1.49 (principal values −3.32, −0.90 and −0.24), I −1.61 (principal values −3.39, −1.24 and −0.19).", "The static permittivity is too unsure to count as a result. It rests on a polar vibration so soft, at 25 cm⁻¹, that a small error in the forces would change it by more than a fifth. As calculated, the static permittivity would be 3.23 along a, 257 along b and 6.14 along c, with a mean of 88.6.", "Optical vibrations at Γ, without the longitudinal shift, run from 3i to 228 cm⁻¹, and number 33. The lowest one's kinetic energy is 38% I, 38% Sb and 24% Se, and the highest one's 58% Se and 42% Sb. With the field that a long polar wave brings, the highest frequency in any direction is 229 cm⁻¹."], "on_the_method": {"caveats": ["The static permittivity is too unsure to count as a result. It rests on a polar vibration so soft, at 25 cm⁻¹, that a small error in the forces would change it by more than a fifth.", "Its layers, chains or molecules are all but unbound in this functional, so its volume probably depends on where the relaxation stopped."]}}, "run_times": {"this_calculation": ["Our DFT code, revPBE DFPT Γ-point phonons, permittivity and Born charges with their ground state (12 atoms, 32 k-points, 32-point k-mesh for the density and further k-points of its own for the field's response): 47 s on 16 vCPUs (AMD EPYC).", "Our DFT code, revPBE DFPT Γ-point phonons with their ground state (12 atoms, 90 k-points): 93 s on 16 vCPUs (AMD EPYC).", "Together these used 37 vCPU-minutes."]}}